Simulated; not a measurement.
{"formula": "RhBi2", "space_group": "P2_1/c", "property": "Bader charges", "method": {"name": "r²SCAN, with Bader's analysis of the density", "program": "our DFT code", "known_error": "In our tests on over 100 crystals, our DFT code's and VASP's mean charges of an element differed by 0.01 e in the median, and by about 0.3 e at most, in perchlorates, where our DFT code's match a calculation with all the electrons."}, "notes": ["A Bader charge is not an oxidation state: in a salt it's usually smaller, and in an alloy it also counts how the atoms share the space.", "Our own script averages the atoms' charges, and gives any maximum of the density on a bond between two like atoms of a non-metal or metalloid to those atoms.", "Electrons between the atoms, as in an electride, count as an atom's unless the density has a maximum there.", "The values leave out spin–orbit coupling."], "values": {"mean_charges_e": {"Rh": -0.53, "Bi": 0.27}, "mean_basin_volumes_Å3": {"Rh": 20.0, "Bi": 27.2}}, "structure": {"cell": {"a": 6.95, "b": 6.859, "c": 7.005, "beta": 117.03}, "sites": [["Rh", "4e", 0.2289, -0.0009, 0.2148], ["Bi", "4e", 0.1532, 0.1419, 0.8294], ["Bi", "4e", 0.3532, 0.6406, 0.1284]], "relaxed_in": "r²SCAN", "starting_structure": "a measured one from the Crystallography Open Database"}, "ground_state": {"method": "r²SCAN", "program": "our DFT code", "energy_above_hull_meV_per_atom": 0, "magnetic_order": "none"}, "notes_on_the_results": {"notes": ["The remaining notes are on the crystal's structure and ground state.", "Spin–orbit coupling takes the ground state's density of states at the Fermi level from 0.17 to 0.11 per eV per atom."]}, "run_times": {"this_property": ["Our DFT code, r²SCAN single point with Bader charges (12 atoms, 7×7×7 k-mesh): 18 s on 16 vCPUs (AMD EPYC)."]}}